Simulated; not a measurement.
{"material": "amorphous Zn₄₉Ga₂₅Zr₂₀In₆ oxide", "family": "amorphous oxide semiconductors", "design": {"base": "Zn", "second": "In", "second_percent": 6, "third": "Ga", "third_percent": 25, "fourth": "Zr", "fourth_percent": 20}, "nominal_atomic_percent": {"Ga": 10.62, "In": 2.55, "O": 57.54, "Zn": 20.81, "Zr": 8.49}, "method": "One cell of this glass, which learned potentials quenched from the melt and DFT then relaxed. One cell's values scatter about the glass's. Springs kept the hot anions from pairing. So fast a quench leaves more disorder than a real glass has, and the composition may really crystallise or unmix. VASP then calculated the cells in r²SCAN+rVV10 at one k-point, without spin. A cell counts as relaxed if no force is over 0.15 eV/Å. A learned potential proposes how the ions follow a strain or a field, and directions in which it slides are pinned. That can leave one cell's modulus a fifth too high. The moduli are Voigt's averages, an upper bound. Neighbours are counted within 1.32 times the cation's usual distance to its three nearest anions, and their means are over the cations. The mean bond length averages each kind of bond's median. The formation energy is from the elements' crystals and molecules, whose runs had their own cutoff and k-meshes, with no correction. The electrons' responses are plain r²SCAN's. ε∞ is from our DFT code, by perturbation theory on a 3×3×3 mesh, with the cells as VASP had relaxed them. The ions' part of κ is VASP's, with Born charges from a finite field at one k-point. The spectrum is VASP's, of independent electrons on a 3×3×3 mesh, with the empty bands raised by HSE06's shift. Tauc's line is fitted where α is 30,000 to 200,000 per cm, and no gap is given where it ends well below the cells' lowest transitions. The index is at 633 nm, from our DFT code's ε∞, with that spectrum's dispersion.", "check_against_measurements": {"summary": "Against measurements on dense films and bulk glasses of oxides and oxynitrides, this method's mean error, and its root-mean-square error in a change, were: density 1% low and 5% (45 cases); Young's modulus 18% low and 21% (29 cases); index 1% high and 3% (34 cases); dielectric constant κ 3% low and 37% (76 cases); Tauc gap 13% low and 23% (31 cases, and 1 with no value). Over amorphous materials of all sorts, they were 1% high and 2% for 50 bond lengths, and 1% high and 13% for 53 coordination numbers. No formation energy or thermal conductivity was compared. Those cases had ε∞ from VASP's finite field at one k-point, so the index and κ with our DFT code's ε∞ haven't been compared with measurements.", "properties": {"density": {"bar": "met", "least_change_taken_as_resolved": "12%"}, "Young's modulus": {"bar": "missed, with an error in a change of 21% (23% among films), against a bar of 11% and 64% for predicting no change", "least_change_taken_as_resolved": "26%"}, "refractive index": {"bar": "missed, with an error in a change of 4.1% among films, against a bar of 3.5% and 19% for predicting no change", "least_change_taken_as_resolved": "7%"}, "dielectric constant κ": {"bar": "missed, with an error in a change of 37% (45% among films), against a bar of 15% and 90% for predicting no change", "least_change_taken_as_resolved": "57%"}, "mean bond length": {"bar": "missed, with an error in a change of 2.7% among films, against a bar of 2% and 22% for predicting no change", "least_change_taken_as_resolved": "4%"}, "mean coordination number": {"bar": "missed, with an error in a change of 13% (15% among films), against a bar of 10% and 69% for predicting no change", "least_change_taken_as_resolved": "17%"}}}, "atoms_in_the_cell": {"Ga": 10, "In": 2, "O": 57, "Zn": 21, "Zr": 9}, "density_g_per_cm3": 5.551, "youngs_modulus_gpa": 115.06, "mean_coordination": 4.857, "mean_bond_length_angstrom": 2.018, "formation_energy_ev_per_atom": -2.236, "static_dielectric_constant": 16.203, "refractive_index": 2.061, "bulk_modulus_gpa": 104.747, "shear_modulus_gpa": 43.685, "electronic_dielectric_constant": 4.105, "hse06_gap_between_levels_at_gamma_ev": 3.465, "failures": [], "structure_from_the_learned_potential": {"cubic_cell_side_angstrom": 10.672, "positions_angstrom": {"Ga": [[8.447, 4.756, 4.453], [6.908, 7.594, 5.188], [5.282, 4.759, 4.424], [6.992, 8.31, 0.085], [3.807, 1.205, 7.66], [3.464, 3.731, 6.445], [1.926, 0.239, 9.831], [9.419, 4.621, 1.548], [4.559, 6.703, 9.684], [0.685, 1.372, 6.244]], "In": [[9.733, 9.419, 8.274], [1.007, 4.186, 4.732]], "O": [[0.134, 10.278, 6.185], [8.234, 10.25, 7.159], [2.845, 10.435, 8.344], [6.818, 1.798, 6.618], [2.88, 0.204, 0.798], [8.215, 4.428, 7.402], [6.023, 5.256, 9.187], [2.863, 8.214, 5.268], [3.507, 7.014, 8.139], [3.842, 5.282, 0.088], [9.289, 3.759, 3.142], [2.977, 7.074, 2.152], [0.528, 2.189, 4.596], [7.975, 7.096, 6.648], [1.886, 2.119, 9.914], [3.656, 8.335, 10.488], [6.146, 9.943, 0.628], [4.411, 2.927, 7.899], [0.313, 4.199, 0.681], [9.579, 6.436, 1.646], [5.301, 6.666, 4.528], [2.221, 2.236, 6.903], [6.901, 3.895, 4.936], [1.362, 5.359, 3.132], [10.662, 1.034, 1.797], [10.307, 2.009, 7.618], [8.258, 0.87, 4.105], [5.469, 0.91, 3.545], [5.434, 0.339, 8.793], [0.207, 7.89, 4.378], [5.274, 4.825, 2.552], [2.369, 5.154, 5.973], [0.376, 9.003, 1.726], [0.348, 10.043, 9.838], [7.881, 0.938, 1.431], [8.573, 0.487, 9.685], [5.404, 2.577, 0.438], [5.159, 9.057, 2.94], [8.316, 9.032, 1.777], [8.011, 6.453, 3.922], [7.248, 2.659, 9.046], [5.961, 8.029, 9.145], [7.846, 4.234, 0.702], [8.776, 8.564, 10.064], [2.749, 0.213, 3.694], [0.609, 4.938, 8.162], [5.753, 8.938, 5.864], [2.661, 3.119, 1.881], [8.886, 6.104, 9.21], [9.95, 5.048, 5.462], [1.233, 6.611, 10.526], [6.135, 6.858, 0.891], [7.944, 8.966, 4.243], [4.385, 0.448, 6.111], [4.067, 3.314, 4.691], [0.201, 7.715, 7.593], [5.028, 4.99, 6.445]], "Zn": [[6.27, 10.484, 6.992], [0.962, 2.453, 1.021], [0.989, 3.117, 8.478], [4.988, 7.027, 2.546], [1.467, 10.477, 2.413], [8.49, 1.539, 7.822], [1.074, 8.584, 6.02], [1.927, 8.185, 0.768], [7.079, 6.7, 8.279], [9.69, 1.873, 3.328], [3.574, 2.165, 0.426], [1.921, 7.162, 3.775], [8.234, 4.308, 9.473], [4.376, 9.28, 8.886], [8.955, 10.237, 5.384], [3.588, 1.974, 3.417], [3.862, 6.669, 6.223], [1.726, 6.475, 8.584], [6.616, 1.931, 4.718], [4.301, 9.556, 1.205], [9.98, 7.003, 10.499]], "Zr": [[5.839, 4.636, 0.681], [2.133, 5.214, 1.28], [4.181, 9.761, 4.701], [6.69, 1.139, 10.305], [6.96, 10.355, 2.79], [9.707, 5.888, 7.294], [9.37, 7.79, 3.1], [6.359, 3.669, 7.347], [9.473, 10.339, 0.646]]}}, "structure_relaxed_by_dft": {"cubic_cell_side_angstrom": 10.646, "positions_angstrom": {"Ga": [[8.432, 4.738, 4.454], [6.901, 7.575, 5.179], [5.253, 4.752, 4.413], [6.978, 8.294, 0.073], [3.815, 1.201, 7.654], [3.444, 3.756, 6.468], [1.921, 0.214, 9.799], [9.397, 4.609, 1.541], [4.578, 6.687, 9.679], [0.686, 1.372, 6.238]], "In": [[9.702, 9.387, 8.249], [1.05, 4.163, 4.714]], "O": [[0.13, 10.248, 6.194], [8.207, 10.213, 7.139], [2.803, 10.393, 8.282], [6.794, 1.799, 6.61], [2.861, 0.184, 0.806], [8.204, 4.423, 7.366], [6.011, 5.24, 9.164], [2.857, 8.208, 5.25], [3.526, 7.063, 8.116], [3.828, 5.251, 0.074], [9.264, 3.742, 3.132], [2.977, 7.049, 2.148], [0.532, 2.176, 4.581], [7.993, 7.095, 6.631], [1.885, 2.097, 9.894], [3.634, 8.312, 10.454], [6.131, 9.92, 0.634], [4.404, 2.935, 7.911], [0.309, 4.179, 0.654], [9.547, 6.423, 1.634], [5.281, 6.659, 4.521], [2.213, 2.255, 6.899], [6.87, 3.883, 4.923], [1.339, 5.347, 3.112], [10.631, 1.02, 1.794], [10.276, 2.012, 7.613], [8.232, 0.863, 4.091], [5.446, 0.925, 3.518], [5.38, 0.325, 8.771], [0.201, 7.864, 4.387], [5.257, 4.819, 2.538], [2.356, 5.194, 5.975], [0.357, 8.964, 1.745], [0.337, 9.999, 9.823], [7.858, 0.944, 1.421], [8.543, 0.479, 9.65], [5.381, 2.552, 0.447], [5.149, 9.035, 2.932], [8.289, 9.01, 1.767], [7.991, 6.431, 3.91], [7.23, 2.658, 9.03], [5.958, 8.024, 9.102], [7.828, 4.205, 0.687], [8.764, 8.541, 10.038], [2.726, 0.213, 3.705], [0.634, 4.933, 8.161], [5.729, 8.911, 5.866], [2.661, 3.112, 1.88], [8.871, 6.08, 9.181], [9.952, 5.004, 5.454], [1.24, 6.594, 10.503], [6.092, 6.839, 0.859], [7.918, 8.946, 4.226], [4.373, 0.474, 6.077], [3.993, 3.343, 4.683], [0.222, 7.696, 7.591], [5.018, 4.996, 6.445]], "Zn": [[6.256, 10.455, 6.99], [0.958, 2.44, 1.031], [0.995, 3.115, 8.475], [4.977, 6.999, 2.536], [1.452, 10.438, 2.427], [8.464, 1.533, 7.789], [1.081, 8.565, 6.012], [1.917, 8.169, 0.782], [7.094, 6.691, 8.268], [9.664, 1.863, 3.322], [3.556, 2.14, 0.427], [1.918, 7.139, 3.775], [8.251, 4.278, 9.436], [4.306, 9.187, 8.78], [8.935, 10.205, 5.369], [3.568, 1.975, 3.42], [3.885, 6.692, 6.205], [1.741, 6.498, 8.56], [6.609, 1.927, 4.699], [4.29, 9.518, 1.189], [9.969, 6.985, 10.463]], "Zr": [[5.829, 4.598, 0.666], [2.13, 5.197, 1.266], [4.165, 9.742, 4.689], [6.663, 1.133, 10.275], [6.931, 10.325, 2.779], [9.717, 5.871, 7.267], [9.356, 7.778, 3.085], [6.343, 3.675, 7.334], [9.443, 10.319, 0.643]]}}, "run_times": ["r²SCAN response to a field in our DFT code, 4 runs (99 to 101 atoms): 26 to 32 s each on one H100."]}